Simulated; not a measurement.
{"formula": "PdHfF6", "space_group": "R-3", "property": "Bader charges", "method": {"name": "r²SCAN, with Bader's analysis of the density", "program": "our DFT code", "known_error": "In our tests on over 100 crystals, our DFT code's and VASP's mean charges of an element differed by 0.01 e in the median, and by about 0.3 e at most, in perchlorates, where our DFT code's match a calculation with all the electrons."}, "notes": ["A Bader charge is not an oxidation state: in a salt it's usually smaller, and in an alloy it also counts how the atoms share the space.", "Our own script averages the atoms' charges, and gives any maximum of the density on a bond between two like atoms of a non-metal or metalloid to those atoms.", "The values leave out spin–orbit coupling.", "The remaining notes are on the crystal's structure and ground state.", "r²SCAN can choose the wrong magnetic order, or give one to a crystal that really has none."], "caution": "The crystal's structure or ground state is in some doubt; see the notes after the results.", "values": {"mean_charges_e": {"Pd": 1.42, "Hf": 2.93, "F": -0.72}, "mean_basin_volumes_Å3": {"Pd": 14.9, "Hf": 9.8, "F": 15.8}}, "structure": {"cell": {"a": 5.351, "c": 14.697}, "sites": [["Pd", "3a", 0, 0, 0], ["Hf", "3b", 0, 0, 0.5], ["F", "18f", 0.0135, 0.3792, 0.2458]], "relaxed_in": "r²SCAN", "starting_structure": "a calculated one, made by putting other elements into a structure from the Materials Project or the Crystallography Open Database and relaxing it with the learned potential PET-OMat"}, "ground_state": {"method": "r²SCAN", "program": "our DFT code", "energy_above_hull_meV_per_atom": 36, "magnetic_order": "antiferromagnetic"}, "notes_on_the_results": {"notes": ["The remaining notes are on the crystal's structure and ground state.", "Without a U, the gap in r²SCAN of a compound with moments on an open d shell can be several times too narrow."]}, "run_times": {"this_property": ["Our DFT code, r²SCAN single point with Bader charges (16 atoms, 200 k-points, spin-polarised): 38 s on 16 vCPUs (AMD EPYC)."]}}